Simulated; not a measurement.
{"series": "P on Zn's site in different crystals, at a charge of +3, as a scatterer of heat", "what_changes": "the host, in order of its own conductivity", "about": "These values are gathered from the members' own records, and the series may have further members that aren't given here. A pair of members is compared in the methods that have both. The methods disagree on it if two put it in opposite orders, each by more than any stated margin, and it's otherwise too close to tell if one is within that margin. Signs are counted likewise. A percentage is null where the mean size is within the margin. Agreement between methods doesn't show that they're right.", "quantities": [{"quantity": "the thermal resistivity that 1e20 defects per cm³ add at 300 K, in m K/kW", "methods_and_checks": ["Each value is from VASP's force constants in that method, our T-matrix for one defect, and phono3py's Boltzmann equation, with our own sum over the three lowest branches. HSE06 and PBEsol take part of their force constants from r²SCAN, so the three aren't independent. Scattering by free carriers is left out, and for dopants that give them the measured added resistivity is typically four times r²SCAN's. For other impurities r²SCAN's is typically off by a factor of 1.6, either way. Both missed our pass mark of 1.5. Defects nearly always lower the conductivity, so the tally of signs says little here."], "members": [{"member": "ordered InGaZnO4", "r²SCAN": 18.7, "HSE06": 18.4, "PBEsol": 17.4}, {"member": "ZnO", "r²SCAN": 25.6, "HSE06": 26.3, "PBEsol": 26.6}], "agreement": {"all methods": {"on_each_member's_sign": {"agree": 2, "disagree": 0}, "on_each_pair's_order": {"agree": 1, "disagree": 0}}, "HSE06 against r²SCAN": {"on_each_member's_sign": {"agree": 2, "disagree": 0}, "on_each_pair's_order": {"agree": 1, "disagree": 0}, "mean_difference": 0.2, "mean_absolute_difference_as_percent_of_the_mean_size": 2.3, "mean_absolute_difference_in_changes_between_members_as_percent_of_their_mean_size": 14.5}, "PBEsol against r²SCAN": {"on_each_member's_sign": {"agree": 2, "disagree": 0}, "on_each_pair's_order": {"agree": 1, "disagree": 0}, "mean_difference": -0.15, "mean_absolute_difference_as_percent_of_the_mean_size": 5.2, "mean_absolute_difference_in_changes_between_members_as_percent_of_their_mean_size": 33.3}}}, {"quantity": "the fall in the conductivity, as a mean over directions, at 300 K with 1e20 defects per cm³, in per cent", "methods_and_checks": ["Each value is from VASP's force constants in that method, our T-matrix for one defect, and phono3py's Boltzmann equation, with our own sum over the three lowest branches. HSE06 and PBEsol take part of their force constants from r²SCAN, so the three aren't independent. Scattering by free carriers is left out, and for dopants that give them the measured added resistivity is typically four times r²SCAN's. For other impurities r²SCAN's is typically off by a factor of 1.6, either way. Both missed our pass mark of 1.5. Defects nearly always lower the conductivity, so the tally of signs says little here."], "members": [{"member": "ordered InGaZnO4", "r²SCAN": 31.5, "HSE06": 31.9, "PBEsol": 28.9}, {"member": "ZnO", "r²SCAN": 53.8, "HSE06": 57.5, "PBEsol": 53.9}], "agreement": {"margin": 1.0, "all methods": {"on_each_member's_sign": {"agree": 2, "disagree": 0}, "on_each_pair's_order": {"agree": 1, "disagree": 0}}, "HSE06 against r²SCAN": {"on_each_member's_sign": {"agree": 2, "disagree": 0}, "on_each_pair's_order": {"agree": 1, "disagree": 0}, "mean_difference": 2.05, "mean_absolute_difference_as_percent_of_the_mean_size": 4.8, "mean_absolute_difference_in_changes_between_members_as_percent_of_their_mean_size": 14.8}, "PBEsol against r²SCAN": {"on_each_member's_sign": {"agree": 2, "disagree": 0}, "on_each_pair's_order": {"agree": 1, "disagree": 0}, "mean_difference": -1.25, "mean_absolute_difference_as_percent_of_the_mean_size": 3.2, "mean_absolute_difference_in_changes_between_members_as_percent_of_their_mean_size": 12.1}}}, {"quantity": "the guest's mean stiffness against being moved alone, as a change in per cent from that of the atom that it replaces", "methods_and_checks": ["Each value is from VASP's force constants in that method, our T-matrix for one defect, and phono3py's Boltzmann equation, with our own sum over the three lowest branches. HSE06 and PBEsol take part of their force constants from r²SCAN, so the three aren't independent. Scattering by free carriers is left out, and for dopants that give them the measured added resistivity is typically four times r²SCAN's. For other impurities r²SCAN's is typically off by a factor of 1.6, either way. Both missed our pass mark of 1.5."], "members": [{"member": "ordered InGaZnO4", "r²SCAN": 419.0, "HSE06": 438.0, "PBEsol": 407.0}, {"member": "ZnO", "r²SCAN": 377.0, "HSE06": 405.0, "PBEsol": 371.0}], "agreement": {"margin": 2.0, "all methods": {"on_each_member's_sign": {"agree": 2, "disagree": 0}, "on_each_pair's_order": {"agree": 1, "disagree": 0}}, "HSE06 against r²SCAN": {"on_each_member's_sign": {"agree": 2, "disagree": 0}, "on_each_pair's_order": {"agree": 1, "disagree": 0}, "mean_difference": 23.5, "mean_absolute_difference_as_percent_of_the_mean_size": 5.9, "mean_absolute_difference_in_changes_between_members_as_percent_of_their_mean_size": 21.4}, "PBEsol against r²SCAN": {"on_each_member's_sign": {"agree": 2, "disagree": 0}, "on_each_pair's_order": {"agree": 1, "disagree": 0}, "mean_difference": -9.0, "mean_absolute_difference_as_percent_of_the_mean_size": 2.3, "mean_absolute_difference_in_changes_between_members_as_percent_of_their_mean_size": 14.3}}}]}